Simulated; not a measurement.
{"formula": "CsIrO4", "space_group": "I4_1/a", "property": "Mössbauer parameters", "of": {"nucleus": "193Ir"}, "method": {"name": "r²SCAN", "program": "dft", "known_error": "These runs use the DFT code's usual PAW data, as the ground state did."}, "notes": ["The hyperfine field rests on the calculated magnetic order, leaves out its orbital and dipolar parts, which can be as large, and isn't given as a value. It has hardly been tested at this nucleus, and may be several times off.", "Spin–orbit coupling is left out, which can move the gradients at and beside Ir. In our tests it moved some heavy elements' by next to nothing, and Bi's in Bi₂Se₃ by over half.", "The gradients are those of the magnetic state, whose order, uneven filling of the orbitals or slight distortion can give a site a gradient or an asymmetry that the structure's symmetry forbids.", "The gradient at Ir depends on how its open d shell is filled, which spin–orbit coupling, left out here, can change. In our tests on four salts of Fe with nearly degenerate d orbitals, the splittings were mostly 1.6 to 3 times too large.", "The remaining notes are on the crystal's structure and ground state.", "The magnetic orders were compared without spin–orbit coupling, which is strong on Ir, and can change which is lowest.", "r²SCAN can choose the wrong magnetic order, or give one to a crystal that really has none."], "caution": "The crystal's structure or ground state is in some doubt; see the notes after the results.", "structure": {"origin_choice": 2, "cell": {"a": 6.095, "c": 13.894}, "sites": [["Cs", "4a", 0, 0.25, 0.125], ["Ir", "4b", 0, 0.25, 0.625], ["O", "16f", 0.1018, 0.0355, 0.6973]], "relaxed_in": "r²SCAN", "starting_structure": "a calculated one, made by putting other elements into a structure from the Materials Project or the Crystallography Open Database and relaxing it with the learned potential PET-OMat"}, "values": {"sites": {"Ir": {"isomer_shift_mm_per_s": 2.4, "quadrupole_splitting_mm_per_s": 0.38, "Vzz_1e21_V_per_m2": 2.45, "asymmetry": 0.02, "Vzz_axis": "along c", "contact_hyperfine_field_T": null}}}, "ground_state": {"method": "r²SCAN", "program": "dft", "energy_above_hull_meV_per_atom": 94, "magnetic_order": "antiferromagnetic"}, "notes_on_the_results": {"notes": ["The parameters are for atoms at rest. Velocities are for the γ ray of 73 keV. The splitting has the sign of eQVzz, for the ground level's tabulated quadrupole moment Q of +751 mb (Stone, IAEA, INDC(NDS)-0833, 2021).", "At Ir the calculation gives a contact hyperfine field of size 64.4 T.", "By Löwdin's projections in the DFT code, Ir's d orbitals hold 6.49 electrons, and dxy + dx²−y² − (dxz + dyz)/2 − dz² is 0.00, with z along the axis of Vzz. These counts move charge from anions to cations, so they compare only between sites with like neighbours, and to about 0.03 electron. A positive imbalance makes Vzz more positive, but uneven p orbitals, which aren't counted, often outweigh it.", "The isomer shift is against Ir metal, from the density at the nucleus by a straight line that is fitted to the measured shifts of 7 sites. So few sites make the known error itself unsure, and five of them are complex ions, which we calculated in salts of our own choice.", "The remaining notes are on the crystal's structure and ground state.", "Another structure of this formula, one from Alexandria in space group C2/c, lies 75 meV per atom below the crystal.", "Without a U, the gap in r²SCAN of a compound with moments on an open d shell can be several times too narrow."]}, "run_times": {"this_property": ["r²SCAN single point with electric field gradients (24 atoms, 108 k-points, spin-polarised): 49 s on 16 vCPUs (Intel Xeon).", "r²SCAN single point (24 atoms, 108 k-points, spin-polarised): 92 s on 16 vCPUs (Intel Xeon).", "Together these used 38 vCPU-minutes."]}}